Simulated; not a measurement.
{"formula": "Tl2Hg3Se4", "space_group": "C2/c", "property": "refractive index and optical absorption", "method": {"name": "r²SCAN+rVV10 by independent particles, moved to HSE06's gap, without excitons, local fields, phonons or spin–orbit coupling", "program": "dft", "known_error": "In our tests on 54 crystals with direct gaps over 1.2 eV, it missed the refractive index measured below the gap by 3% on average, while Abbe numbers were about a quarter too high, and absorption near the edge was often only half the measured."}, "notes": ["If p, d or f levels of Tl and Hg form a band edge, spin–orbit coupling mixes them, which can shrink the spread between polarisations.", "The onsets share the error of HSE06's gap. In our tests on 150 semiconductors to which it gave 1 to 4 eV, HSE06 missed the measured gap by 0.3 eV on average, and was up to about 1 eV too narrow in ionic ones.", "The remaining notes are on the crystal's structure and ground state.", "The gap in r²SCAN+rVV10 is typically 20 to 30% too narrow, by our tests."], "caution": "Some of these results are doubtful; see the notes after them.", "structure": {"cell": {"a": 12.01, "b": 6.972, "c": 13.282, "beta": 116.2}, "sites": [["Tl", "8f", 0.1661, 0.0861, 0.0472], ["Hg", "4e", 0, 0.1349, 0.25], ["Hg", "8f", 0.0572, 0.3802, 0.6528], ["Se", "8f", 0.0987, 0.3597, 0.4325], ["Se", "8f", 0.1839, 0.1026, 0.7624]], "relaxed_in": "r²SCAN+rVV10", "starting_structure": "a measured one from the Crystallography Open Database"}, "values": {"refractive_index_at_long_wavelengths": 3.08, "electronic_permittivity": 9.5, "refractive_index_at_589_nm": 3.68, "refractive_index_at_589_nm_by_polarisation": {"at 25° from a": 3.58, "at 51° from c": 3.71, "along b": 3.76}, "birefringence_at_long_wavelengths": 0.269, "birefringence_at_589_nm": 0.174, "abbe_number": null, "onset_of_direct_absorption_at_1_per_μm_eV": 2.15, "onset_above_band_gap_eV": 0.38, "onset_of_direct_absorption_at_10_per_μm_eV": 2.42, "direct_absorption_at_589_nm_per_μm": 0.9, "efficiency_of_an_ideal_solar_cell_0.5_μm_thick_by_direct_absorption_percent": 17.8}, "measured": ["The measured optical gap is 1.57 eV, at an unstated temperature, taken here to be of the form with space group C2/c (Johnsen et al., Chemistry of Materials, 2011).", "A measured optical gap includes the effect of vibrations, which usually narrow it, by as much as 1 eV in the widest gaps. The exciton's binding lowers it too, and only some calculations include that. It can lie above a calculated one where the gap is indirect or forbidden, or where it is read from a Tauc plot, which depends on the kind of transition that is assumed."], "ground_state": {"method": "r²SCAN+rVV10", "program": "dft", "energy_above_hull_meV_per_atom": 0, "magnetic_order": "none"}, "notes_on_the_results": {"notes": ["Every transition is moved up by 0.49 eV, which makes the least direct gap 1.91 eV, as in HSE06. The band gap in HSE06 is 1.77 eV, and without phonons nothing is absorbed between the two.", "The transition across r²SCAN+rVV10's least direct gap, at Γ, is allowed: its Kane energy 2|p|²/m is 1.70 eV, as a mean over polarisations.", "Some polarisation reaches 1 per μm at 1.94 eV, and at 2.29 eV all of them do, a spread of 0.35 eV. The first polarisation lies at 29° from a and the last along b, 90° apart.", "Up to 9 eV, the mean ε₂, smoothed by 0.1 eV, has a peak of 15 at 3.5 eV.", "Light of 589 nm lies above the direct gap, so the index there is the real part of a complex one, which we haven't tested and which can change fast with the wavelength. The mean index rises by 0.5054 from 656 to 486 nm, for an Abbe number of 5.3, which doesn't count, since the crystal absorbs at or near those wavelengths.", "Sunlight (AM1.5G) offers 20.5 mA/cm² above the band gap of 1.77 eV, of which a film 500 nm thick on a mirror, with no reflection at its front, absorbs 13.2 by direct transitions. With only the radiative loss of a perfect absorber with that gap, a film's efficiency would be 17.8%."]}, "run_times": {"this_property": ["HSE06 single point with band energies (18 atoms, 32 k-points, bands at 5 k-points): 89 s on 32 vCPUs (AMD EPYC).", "r²SCAN+rVV10 single point with independent-particle optics, 2 runs (18 atoms, 48 k-points): 62 s (1 k-point for the optics, 28 empty bands) and 8.1 min (89 empty bands, k·p interpolation between the k-points) on 16 vCPUs.", "Together these used 3.2 vCPU-hours."]}}